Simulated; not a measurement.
{"formula": "KLi2Ga2Ge2", "space_group": "R-3m", "property": "electric field gradients and quadrupole couplings", "method": {"name": "r²SCAN", "program": "dft", "known_error": "In our tests on 74 crystals, 83 quadrupole couplings of various elements lay typically 10% from the measured ones, and within 25% four times in five, though small ones can be far off."}, "notes": ["The gradients are for atoms at rest. Vzz is the tensor's principal value of largest size. A coupling is the size of eQVzz/h, for the isotope's tabulated quadrupole moment Q (Stone, IAEA, INDC(NDS)-0833, 2021)."], "caution": "Some of these results are doubtful; see the notes after them.", "values": {"sites": {"K": {"Vzz_1e21_V_per_m2": -0.64, "asymmetry": 0.0, "isotope": "39K", "quadrupole_coupling_size_MHz": 0.927, "highest_NQR_line_MHz": 0.464}, "Li": {"Vzz_1e21_V_per_m2": -0.04}, "Ga": {"Vzz_1e21_V_per_m2": 6.52, "asymmetry": 0.0, "Vzz_axis": "along c", "isotope": "69Ga", "quadrupole_coupling_size_MHz": 27.0, "highest_NQR_line_MHz": 13.5}, "Ge": {"Vzz_1e21_V_per_m2": -4.15, "asymmetry": 0.0, "isotope": "73Ge", "quadrupole_coupling_size_MHz": 19.7, "highest_NQR_line_MHz": 3.28}}}, "structure": {"cell": {"a": 4.243, "c": 27.686}, "sites": [["K", "3a", 0, 0, 0], ["Li", "6c", 0, 0, 0.1465], ["Ga", "6c", 0, 0, 0.447], ["Ge", "6c", 0, 0, 0.2456]], "relaxed_in": "r²SCAN", "starting_structure": "a guess, made by putting other elements into another crystal's structure, and relaxing or resizing it with learned potentials"}, "ground_state": {"method": "r²SCAN", "program": "dft", "energy_above_hull_meV_per_atom": 2, "magnetic_order": "none"}, "notes_on_the_results": {"notes": ["By Löwdin's projections, Ga's p orbital along the axis of Vzz holds 0.76 electrons, and the two across it 0.81 each on average. These counts move charge from anions to cations, so they compare only between sites with like neighbours, and to about 0.03 electron. In our tests an imbalance of under 0.2 electron followed the gradient poorly.", "At K, Li and Ge, a coarser mesh of k-points may change the gradient by up to a quarter, or by 0.04 × 10²¹ V/m² where it is small.", "At Li the asymmetry comes out as 0.00, and 7Li's coupling and highest NQR line as 0.034 and 0.017 MHz. Only Vzz is given as a value, and it shows only that the gradient is near zero, since in a metal so small a one may be mostly the k-mesh's noise."]}, "run_times": {"this_property": ["r²SCAN single point with electric field gradients (7 atoms, 3,267 k-points): 11 s on 16 vCPUs (Intel Xeon).", "r²SCAN single point with electric field gradients (7 atoms, 1,350 k-points): 23 s on 4 vCPUs (Intel Xeon).", "r²SCAN single point (7 atoms, 722 k-points): 28 s on 4 vCPUs (Intel Xeon).", "Together these used 6.3 vCPU-minutes."]}}